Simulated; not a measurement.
{"material": "an amorphous solid of 0.2% H, 33.2% N, 66.6% Si by atoms, at 2.9 g/cm³", "nominal_atomic_percent": {"H": 0.2, "N": 33.2, "Si": 66.6}, "how_its_cells_were_made": "Learned potentials (NEPs) cooled 6 melts of about 102 atoms (starting temperature 3100 to 3400 K) at 5.5 to 24 K/ps, at the stated density. Of several coolings of each, the amorphous one of lowest energy was annealed by the learned potential PET-MAD. The amorphous ones were 6 from NEP89. VASP, in r²SCAN+rVV10 without spin, then relaxed each glass's atoms at 0 K. Springs hindered gas molecules from forming while it was hot. The density is an input. So fast a quench leaves far more dangling bonds than a real film has, and the composition may really crystallise or unmix.", "cell": "Number 2 of 6. One cell's values scatter about the glass's.", "atoms_in_the_cell": {"N": 34, "Si": 68}, "structure": {"method": "A learned potential's quench, last relaxed in r²SCAN+rVV10 by our DFT code.", "cubic_cell_side_angstrom": 11.096, "positions_angstrom": {"N": [[1.29, 9.38, 5.37], [5.13, 6.88, 10.87], [9.34, 1.07, 1.72], [5.36, 10.1, 7.52], [10.6, 2.51, 3.74], [0.94, 5.96, 7.6], [1.49, 1.07, 5.22], [8.94, 3.77, 1.84], [7.54, 5.38, 11.07], [8.34, 7.17, 4.58], [8.43, 9.6, 9.21], [6.9, 5.92, 6.34], [1.92, 4.55, 2.8], [10.27, 2.09, 6.53], [8.15, 4.21, 4.36], [9.22, 9.91, 4.78], [9.57, 4.94, 6.81], [7.53, 8.16, 0.09], [7.0, 7.14, 8.83], [7.67, 0.52, 6.48], [7.75, 3.28, 6.81], [10.42, 7.62, 6.12], [7.43, 10.83, 0.34], [0.13, 10.85, 3.2], [10.5, 5.31, 3.68], [9.08, 9.44, 1.99], [7.85, 8.75, 6.8], [2.81, 10.54, 3.27], [1.02, 3.9, 5.48], [8.81, 6.66, 1.99], [1.63, 6.56, 4.79], [9.73, 7.2, 8.59], [5.98, 2.44, 4.85], [10.77, 8.04, 3.52]], "Si": [[10.84, 1.3, 2.51], [5.08, 9.64, 9.19], [10.01, 9.74, 10.04], [5.45, 4.52, 2.19], [4.99, 2.7, 7.91], [4.26, 2.26, 4.52], [6.75, 10.06, 6.52], [4.77, 6.8, 1.5], [9.38, 3.31, 7.41], [2.94, 4.35, 10.41], [9.58, 0.74, 7.44], [2.59, 7.49, 1.73], [8.14, 0.22, 4.59], [0.3, 10.74, 8.47], [1.59, 3.22, 8.85], [3.17, 2.51, 0.79], [9.05, 10.73, 0.86], [4.49, 0.64, 1.0], [8.06, 2.23, 1.88], [6.06, 6.13, 7.82], [10.41, 6.35, 7.27], [6.9, 3.23, 3.62], [6.74, 2.4, 9.63], [4.33, 0.28, 3.32], [4.03, 7.61, 9.73], [6.07, 8.17, 2.89], [6.83, 6.81, 10.49], [9.03, 2.14, 9.32], [4.7, 5.38, 4.42], [3.05, 1.55, 8.36], [1.67, 9.41, 7.11], [10.93, 3.03, 10.29], [6.35, 4.11, 0.02], [9.58, 3.89, 3.45], [5.03, 4.61, 9.33], [3.97, 4.53, 6.48], [8.97, 8.41, 5.58], [3.99, 6.78, 7.2], [8.91, 5.28, 0.99], [1.55, 10.56, 10.86], [1.72, 5.39, 1.23], [3.58, 0.05, 10.0], [10.68, 7.43, 10.05], [6.07, 10.13, 4.17], [10.89, 5.29, 11.02], [1.02, 5.06, 4.19], [6.67, 2.07, 6.41], [3.03, 1.12, 6.09], [3.87, 10.03, 6.55], [3.36, 3.56, 2.83], [7.99, 8.14, 1.71], [7.12, 9.61, 10.32], [9.6, 6.74, 3.47], [3.13, 7.02, 3.98], [1.45, 10.72, 4.29], [2.81, 9.83, 1.66], [0.31, 2.34, 5.27], [6.57, 6.85, 4.82], [6.58, 1.22, 0.46], [8.3, 8.15, 8.34], [0.57, 7.88, 4.98], [10.09, 9.59, 3.32], [1.04, 1.68, 0.66], [1.7, 4.5, 6.97], [1.85, 8.21, 10.31], [4.6, 8.18, 5.35], [1.94, 7.31, 8.05], [8.05, 4.74, 5.99]]}}, "density": {"method": "It's an input.", "g_per_cm3": 2.9}, "pressure": {"method": "The static pressure at that density, in r²SCAN+rVV10 by our DFT code.", "known_error": "It was within 1.5 GPa of VASP's in 19 films. It depends on the quench, and isn't a prediction of a deposited film's stress.", "gpa": 7.3}, "thermal_conductivity": {"method": "Calculated by the harmonic theory of Allen and Feldman, in r²SCAN+rVV10 without spin, by our plane-wave PAW DFT code. That relaxed the cell's atoms again at its volume, to 0.003 eV/Å, and found its force constants by perturbation theory, at 500 eV and the k-point (¼, ¼, ¼). They were interpolated to 4×4×4 wavevectors. The long-ranged forces of the Born charges are left out in this cell, where the filled and empty levels at that k-point, which may be a defect's, lie within 0.5 eV, and the levels there are smeared by 0.05 eV. A mode's diffusivity sums its couplings to the others by the heat flux, and we gave that sum's delta function a Gaussian's standard deviation of 1.4 meV, which is four spacings of the lower half of the modes. The modes have Bose–Einstein statistics, and the structure is frozen at every temperature. Anharmonicity, the long free paths of sound waves, any electrons' heat and a film's interfaces are left out.", "known_error": "It failed its check, and can read far too low. For 17 films of silicon nitride, silicon and carbon at room temperature, it gave a median 0.7 of the measured value, and 0.4 to 1.0 for eight in ten. It told them apart no better than one constant does. Hydrogenated silicon came out at a third of the measured value, and a bulk diamond-like carbon at under a tenth. Three carbon films read 0.8 to 1.5 at room temperature, and 0.4 to 0.9 at 100 K.", "at_300_k_w_per_m_k": 0.939, "along_x_y_and_z_at_300_k_w_per_m_k": [0.864, 1.01, 0.947], "by_temperature_w_per_m_k": {"100 K": 0.438, "150 K": 0.648, "200 K": 0.787, "250 K": 0.878, "300 K": 0.939, "400 K": 1.01, "500 K": 1.05, "600 K": 1.08}}, "run_times": ["r²SCAN+rVV10 relaxation, perturbation theory and Allen–Feldman sums in our DFT code (102 atoms): 702 s on 16 vCPUs (AMD EPYC)."]}